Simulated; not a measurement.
{"property": "capture of carriers at a defect's level", "host": "zinc-blende GaAs", "formula": "GaAs", "space_group": "F-43m", "defect": "C on a site of As next to Ga on a site of As", "symbol": "C_As–Ga_As", "level": "(-1/-2)", "series": ["Capture at the levels of C_As–Ga_As in zinc-blende GaAs", "Capture at the (-1/-2) level of C_As in zinc-blende GaAs, alone and with a neighbouring defect", "Capture at the (-1/-2) level of Ga_As in zinc-blende GaAs, alone and with a neighbouring defect"], "method": "Every value is calculated by DFT, and not measured, in our plane-wave PAW DFT code. Each is under its method's name: the screened hybrid HSE06; DD-r²SCAN, which is r²SCAN with a share of 1/ε∞ = 0.086 of unscreened exact exchange; the middle-range hybrid HISS; or plain r²SCAN, whose gap is too narrow. The cell has 216 sites, on r²SCAN's lattice, with one mean-value k-point and smooth cutoffs centred on 390 eV (HSE06, DD-r²SCAN, HISS and r²SCAN). The defect's runs and the band edges take large frozen cores for As. Each charge's start came from a search of many sites, shapes and spins in r²SCAN and HSE06, on an earlier build. HSE06 relaxed those starts. To find two states that a downhill path joins, one charge's structure is then given the other charge and relaxed. Each method relaxed both states at those spins, and followed each along the line through the minima, with closed shells kept unpolarised. Lower electronic states were searched for at both minima's structures, and not at the other points. The points take a looser SCF tolerance than the default, which moved a test's energy by under 0.2 meV. Where the carrier leaves its orbital on the defect, the difference of the two curves is extended as a straight line. Levels have Kumagai and Oba's correction (Phys. Rev. B 89, 195205), and count from that method's own band edges. The ions beyond the cell are added, as a second vibration that a point charge displaces, to the relaxation energies, Huang–Rhys factors, light, barriers and cross-sections. Cross-sections follow Alkauskas, Yan and Van de Walle (Phys. Rev. B 90, 075202), on each method's anharmonic curves. All take HSE06's electron–phonon coupling with the bands within 26 meV of the edge, uncorrected for the cell's charge, and a point charge's Sommerfeld factor at HSE06's harmonic mean mass. That analysis is by our own code. There is no spin–orbit coupling, dispersion term, vibrational entropy or narrowing of the gap by vibrations.", "lab_check": {"result": "This kind missed most of the marks that were set before it was compared with measurements. Only its levels passed. The figures are HSE06's, mostly for Si, Ge and GaN, and no gate oxide or silicon nitride was checked.", "levels": "Passed in HSE06 and DD-r²SCAN, and missed in the other two. 55 of 57 were found, and missed by 0.13 eV on average (10% of the gap), and by up to 0.67. DD-r²SCAN's missed by 0.13, HISS's by 0.18 and r²SCAN's by 0.28. Differences within a host missed by 0.14 eV, which is 90% of their mean size, though those over 0.2 eV had the right sign in 93% of pairs. The only three in oxides (Ga₂O₃ and ZnO) were all about 0.4 eV too shallow (34 to 71% of their depth). HSE06's gaps of GaN and AlN are 8% too narrow, and the other hybrids' 5 to 16% too wide. Oxides' gaps may be further off.", "relaxation_energies": "Missed. 20 were too large by 0.17 eV on average (53% of the measured mean), as an offset and not a factor, and the other hybrids' were larger still. In GaN about 0.07 eV of that comes from how the measured ones are defined. Changes within a host were good to 28%, and those over 0.1 eV had the right sign in 96% of pairs. Ten phonon energies were 37% too low, largely as they leave out the ions beyond the cell.", "light": "Missed. All 16 energies were too low, by 0.45 eV on average (17%; DD-r²SCAN's missed by 12% and HISS's by 11%) and by up to 1.3 in ZnO, though changes over 0.2 eV within a host all had the right sign. Ten widths in GaN were within 11% on average, but their order was unreliable.", "cross_sections": "Missed badly. 30 of 44 got a value. The 16 that release under three times their relaxation energy were off by a median factor of 10, and by up to 10⁵. The other 14 were off by a median factor of about 6,000, and by up to 10¹⁰ or more, nearly all too low, as were all 7 at attractive centres.", "barriers": "Missed. The cross-sections' own had a value for only 11, which missed by 0.02 eV on average, or as much as their size. Of the 16 classical barriers on the curves, 8 were under 0.1 eV, and the rest were 0.12 to 2.3 eV. So a high barrier or a small cross-section here doesn't show that the real capture is slow."}, "known_error": "A random sample, of 69 levels of 25 defects, was repeated in HSE06 in a cell about twice as large, at one k-point. In gaps over 2 eV the levels moved by 0.3% of the gap on average, the relaxation energies by 1.5% of their mean and the barriers by 5% of theirs. In narrower gaps those were 1.3%, 7% and 27%, the last mostly in a few cases. Cross-sections typically moved under twofold, but at worst by over 10⁵ (in Ge). By the later, fuller set of those repeats, about one in nine distances between the minima, and one in seven Huang–Rhys factors, moved by 10% or more. Searching 26 crossings in all coordinates changed their barriers by about 20% of their mean, and lowered 5 by over 0.1 eV. In a small cell, VASP's HSE06 repeated 172 sums of the two relaxation energies to 0.3% of their mean in the wider gaps, and to 0.5% in the narrower. In one more it ended in another electronic state, and was 55% higher. A barrier that rests on an extended curve is rough. Searching 61 defects again, with three times the random moves, found a lower state at 7 of their 183 stable charges (4%).", "definitions": "Q is the mass-weighted distance along the straight line from the higher charge's minimum (x = 0) to the lower's (x = 1). A charge's relaxation energy is its energy at the other's structure above its own minimum. Its phonon energy is from the cell's curvature along Q about that minimum, and its Huang–Rhys factor counts the phonons in its relaxation. A barrier on the curves is the least classical energy at which the two states meet, with the carrier at its band's edge. Tunnelling or a crossing off the line can make a real activation energy far lower, and a repulsive centre's field adds to it. Marcus's is (released − λ)²/4λ, for the mean relaxation energy λ, where the two are within twofold. A capture is inverted if it releases more than the final charge's relaxation energy. Light's energies are vertical ones, between the level and that band's edge. They're given where they lie in the gap and both charges keep the carrier on the defect, and don't show that it glows. A width is at half height, for a Gaussian. It takes one vibration along the line for all those in the cell, and so is narrower than they would give wherever soft and stiff ones both take part. A cross-section is for direct capture by many phonons alone, into one final structure, and is the coefficient over √(3kT/m), with the density-of-states mass. It leaves out capture through excited or hydrogen-like states, other vibrations, Auger capture and light, so a real one can be far larger. The carrier is taken to be in its band, though many oxides trap holes by themselves. A host's atom between the sites, with an empty site beside it, has sometimes just swung aside by about 1 Å, with its bonds whole. A small v is a vacancy.", "notes_with_values_in_HSE06_unless_they_name_another_method": ["Some of these results are doubtful; see the notes after them."], "band_gap_eV": {"HSE06": 1.35, "DD-r²SCAN": 1.35, "HISS": 1.72, "r²SCAN": 0.96}, "level_above_valence_band_eV": {"HSE06": 0.83, "DD-r²SCAN": 0.75, "HISS": 1.03, "r²SCAN": 0.56}, "distance_between_the_minima_u½Å": {"HSE06": 4.09, "DD-r²SCAN": 3.95, "HISS": 4.62, "r²SCAN": 2.33}, "longest_move_of_an_atom_Å": {"HSE06": 0.32, "DD-r²SCAN": 0.31, "HISS": 0.38, "r²SCAN": 0.12}, "part_of_each_relaxation_energy_from_ions_beyond_the_cell_eV": 0.01, "states": [{"charge": -1, "net_spin_μB": 0, "structure_in_HSE06": "One C lies on a 4-fold site of As, with 4 Ga at 1.98 to 2.06 Å. One Ga lies on a 4-fold site of As, with 3 Ga at 2.38 to 2.41 Å. Those two atoms are 4.28 Å apart.", "relaxation_energy_eV": {"HSE06": 0.23, "DD-r²SCAN": 0.18, "HISS": 0.37, "r²SCAN": 0.12}, "phonon_energy_meV": {"HSE06": 12, "DD-r²SCAN": 11, "HISS": 14, "r²SCAN": 12}, "Huang_Rhys_factor": {"HSE06": 19.0, "DD-r²SCAN": 15.0, "HISS": 26.0, "r²SCAN": 8.8}}, {"charge": -2, "net_spin_μB": 1, "structure_in_HSE06": "One C lies on a 4-fold site of As, with 4 Ga at 2.02 to 2.04 Å. One Ga lies on a 4-fold site of As, with 4 Ga at 2.40 to 2.55 Å. Those two atoms are 4.01 Å apart.", "relaxation_energy_eV": {"HSE06": 0.51, "DD-r²SCAN": 0.49, "HISS": 0.64, "r²SCAN": 0.18}, "phonon_energy_meV": {"HSE06": 19, "DD-r²SCAN": 19, "HISS": 18, "r²SCAN": 17}, "Huang_Rhys_factor": {"HSE06": 27.0, "DD-r²SCAN": 26.0, "HISS": 35.0, "r²SCAN": 11.0}}], "electron_capture": {"reaction": "C_As–Ga_As(-1) + e⁻ → C_As–Ga_As(-2)", "centre": "repulsive", "energy_released_eV": {"HSE06": 0.52, "DD-r²SCAN": 0.6, "HISS": 0.69, "r²SCAN": 0.4}, "barrier_rests_on_an_extended_curve_in": "DD-r²SCAN and HISS", "barrier_on_the_curves_eV": {"HSE06": 0.0, "DD-r²SCAN": 0.0, "HISS": 0.0, "r²SCAN": 0.04}, "Marcus's_barrier_eV": {"HISS": 0.02, "r²SCAN": 0.1}, "emitted_light_eV": {"DD-r²SCAN": 0.11, "r²SCAN": 0.22}, "its_width_at_0_K_eV": {"r²SCAN": 0.15}, "absorbed_light_that_frees_the_carrier_eV": {"HSE06": 0.75, "DD-r²SCAN": 0.78, "HISS": 1.05, "r²SCAN": 0.52}, "doubts_on_the_cross_section": "The coupling along the line is very weak, as it is where symmetry forbids it, so other vibrations, or a band just past the edge, may carry the capture.", "direct_multiphonon_cross_section_at_300_K_cm²": {"HSE06": 2.5e-17, "DD-r²SCAN": 2.2e-17, "HISS": 3.4e-17, "r²SCAN": 6.9e-18}, "its_range_among_the_hybrids_in_decades": 0.2, "in_HSE06": {"coupling_eV_per_u½Å": 0.0017, "coupling_taken_at": "C_As–Ga_As(-2)", "Sommerfeld_factor_at_300_K": 0.24, "coefficient_at_300_K_cm³_per_s": 1.2e-09, "cross_section_cm²": {"150 K": 2.7e-17, "450 K": 2.1e-17}, "its_activation_energy_near_300_K_eV": -0.01}}, "hole_capture": {"reaction": "C_As–Ga_As(-2) + h⁺ → C_As–Ga_As(-1)", "centre": "attractive", "energy_released_eV": {"HSE06": 0.83, "DD-r²SCAN": 0.75, "HISS": 1.03, "r²SCAN": 0.56}, "barrier_rests_on_an_extended_curve_in": "r²SCAN", "barrier_on_the_curves_eV": {"HSE06": "not found, as the level stops moving", "DD-r²SCAN": "not found, as the level stops moving", "HISS": "not found, as the level stops moving", "r²SCAN": "0.8 to 1.3, by where the extension begins"}, "Marcus's_barrier_eV": {"HISS": 0.14, "r²SCAN": 0.27}, "emitted_light_eV": {"HSE06": 0.6, "DD-r²SCAN": 0.57, "HISS": 0.67, "r²SCAN": 0.44}, "its_width_at_0_K_eV": {"HSE06": 0.1, "DD-r²SCAN": 0.09, "HISS": 0.12, "r²SCAN": 0.09}, "absorbed_light_that_frees_the_carrier_eV": {"HSE06": 1.34, "DD-r²SCAN": 1.24, "HISS": 1.67, "r²SCAN": 0.74}, "no_cross_section": "The curves give none."}, "agreement_between_methods": {"the_level_lies": {"in the gap's upper half": "HSE06, DD-r²SCAN, HISS and r²SCAN"}, "the_electron's_capture_is": {"inverted": "HSE06, DD-r²SCAN, HISS and r²SCAN"}, "the_hole's_capture_is": {"inverted": "HSE06, DD-r²SCAN, HISS and r²SCAN"}, "range_of_λ_among_the_hybrids_as_percent_of_its_mean": 43}, "atoms_in_HSE06": {"orbital_that_takes_the_carrier": "By Löwdin's projections at x = 0.5 and one k-point, which can make like atoms differ, it has 26% on Ga1 (mostly p) and 19% on Ga2 (mostly p), and 9% on the half of the atoms that is furthest from the defect.", "bonds_and_near_distances_that_change_most_Å_from_-1_to_-2": ["Ga2–Ga1 3.140 → 2.548", "Ga2–As1 2.491 → 2.562", "Ga2–As2 2.491 → 2.560", "Ga2–C1 1.978 → 2.024", "Ga9–As2 2.496 → 2.455", "As1–Ga10 2.496 → 2.456"], "columns": "atom | place at x = 0, in Å from the defect's middle | move to x = 1, in Å | moments at x = 0 and 1, in μB | Bader charges likewise", "nearest_atoms": ["C1 | -1.51 -0.02 -1.51 | 0.01 0.00 0.01 | 0.00 0.02 | -1.48 -1.49", "Ga1 | 1.51 0.02 1.51 | -0.18 -0.12 -0.18 | 0.00 0.23 | 0.02 -0.05", "Ga2 | -0.48 -1.36 -0.48 | 0.17 0.21 0.17 | 0.00 0.16 | 0.89 0.76", "Ga3 | -0.29 1.15 -2.67 | 0.00 0.00 0.02 | 0.00 0.00 | 0.98 0.98", "Ga4 | -2.67 1.15 -0.29 | 0.02 0.00 0.00 | 0.00 0.00 | 0.98 0.98", "Ga5 | -2.70 -1.23 -2.70 | 0.04 0.00 0.04 | 0.00 0.01 | 0.96 0.98", "Ga6 | 2.80 -1.52 2.80 | -0.06 0.08 -0.06 | 0.00 0.01 | 0.54 0.53", "Ga7 | -0.16 1.27 2.72 | 0.06 -0.01 0.01 | 0.00 0.06 | 0.53 0.54", "Ga8 | 2.72 1.27 -0.16 | 0.01 -0.01 0.06 | 0.00 0.06 | 0.53 0.54", "As1 | 1.34 -2.77 -1.42 | -0.04 -0.02 -0.01 | 0.00 0.05 | -0.82 -0.81", "As2 | -1.42 -2.77 1.34 | -0.01 -0.02 -0.04 | 0.00 0.05 | -0.82 -0.81", "Ga9 | -2.87 -4.26 -0.04 | 0.00 -0.01 0.01 | 0.00 0.02 | 0.79 0.80", "Ga10 | -0.04 -4.26 -2.87 | 0.01 -0.01 0.00 | 0.00 0.02 | 0.79 0.80"]}, "curves_in_HSE06": {"columns": "x | Q in u½Å | the cell's energy in eV above its own minimum, of C_As–Ga_As(-1) | of C_As–Ga_As(-2). Brackets mark a point that the curve leaves out, as one charge's electrons are changing their state there or before it, and a dash one that wasn't obtained.", "points": ["-2.54 | -10.38 | 2.597 | –", "-1.90 | -7.79 | 1.408 | –", "-1.30 | -5.33 | 0.623 | (1.689)", "-0.74 | -3.03 | 0.186 | (1.240)", "0.00 | 0.00 | 0.000 | 0.497", "0.25 | 1.02 | 0.017 | 0.296", "0.50 | 2.05 | 0.061 | 0.141", "0.75 | 3.07 | 0.126 | 0.038", "1.00 | 4.09 | 0.217 | 0.000", "1.49 | 6.09 | 0.620 | 0.242", "1.72 | 7.05 | 1.098 | 0.674", "1.95 | 7.98 | 1.925 | 1.471", "2.15 | 8.81 | 3.149 | 2.678"]}, "host_crystal": {"primitive_cell_Å": ["2.8340 -2.8341 0.0000", "-2.8340 0.0000 -2.8340", "2.8340 2.8341 0.0000"], "supercell_matrix": [[3, 6, 3], [3, 0, 3], [3, 0, -3]], "nearest_image_Å": 17, "means_over_directions_in_r²SCAN": {"optical_permittivity": 11.67, "static_permittivity": 13.6, "mean_longitudinal_optical_phonon_meV": 36}, "masses_of_one_band_and_valley_in_HSE06": {"electron": {"density_of_states": 0.061, "harmonic_mean": 0.061}, "hole": {"density_of_states": 0.58, "harmonic_mean": 0.13}}}, "notes_on_the_results": {"notes_with_values_in_HSE06_unless_they_name_another_method": ["In the search for starts this pair at -2 lay above its separated parts at every Fermi level, so there it isn't bound, and would last only while they can't move.", "In HSE06, DD-r²SCAN and HISS the level stops moving along the line before it reaches the valence band. An excited state, which an extended curve may follow, or other motions could still take it there, so this doesn't show that holes are captured slowly.", "In this host bonds that should be equal can come out slightly unequal. "]}, "run_times": ["HSE06 relaxation and search for lower electronic states in our DFT code, 3 runs (216 atoms): 31 to 51 s each on one H100.", "HSE06 in our DFT code: both charges' relaxations, the points of both curves, and the searches for lower electronic states (216 atoms): 394 s on one H100.", "HSE06 relaxation of the perfect supercell, and band edges in the primitive cell, in our DFT code (216 atoms): 14 s on one H200.", "HSE06 electron–phonon couplings with the band edges in our DFT code (216 atoms): 322 s on one H100.", "DD-r²SCAN in our DFT code: both charges' relaxations, the points of both curves, and the searches for lower electronic states (216 atoms): 441 s on one H100.", "DD-r²SCAN relaxation of the perfect supercell, and band edges in the primitive cell, in our DFT code (216 atoms): 16 s on one H200.", "HISS in our DFT code: both charges' relaxations, the points of both curves, and the searches for lower electronic states (216 atoms): 615 s on one H100.", "HISS relaxation of the perfect supercell, and band edges in the primitive cell, in our DFT code (216 atoms): 31 s on one H200.", "r²SCAN in our DFT code: both charges' relaxations, the points of both curves, and the searches for lower electronic states (216 atoms): 3,065 s on 32 vCPUs (Intel Xeon 6975P-C).", "r²SCAN relaxation of the perfect supercell, and band edges in the primitive cell, in our DFT code (216 atoms): 43 s on 32 vCPUs (Intel Xeon)."]}